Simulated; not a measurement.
{"title": "A matched pair for the selective deposition of Mo: MoCl₅, with butanal as the inhibitor, on Mo(110) and on hydroxylated Si₃N₄", "precursor": "MoCl₅ [molybdenum pentachloride]", "inhibitor": "butanal", "co-reactant": "H₂ [hydrogen]", "series": ["Selective deposition: MoCl₅ [molybdenum pentachloride], after each inhibitor, on two surfaces. The first is bare Mo(110), and the second is β-Si₃N₄(0001) with 6.0 OH and 6.0 NH per nm²", "Selective deposition: MoCl₅ [molybdenum pentachloride], after butanal, on two surfaces. The first is bare Mo(110), and the second is each member in turn"], "method": "Plane-wave PAW DFT, on periodic slabs. Learned potentials quenched any glass and proposed the poses and paths, and r²SCAN+rVV10 refined the lowest, so it gives the structures, bond lengths and charges. The other functionals' energies are single points on those structures, with hybrids only where the slab has a gap. A lower pose or path may exist, and only a few sorts of first reaction were searched. On a layer those were up to three sorts at what is left of the surface, and one attack on the inhibitor.", "known_errors": "Such calculations failed our test of whether they predict a measured selectivity. A kinetic rule, which we fixed beforehand, turned their energies into a call of growth on one surface, on the other, or with no selectivity. It was right for 22 of 50 published cases (44%), where always saying “no selectivity” is right for 25. Of the 25 selective cases it got 6 and had 3 backwards, and it called 9 of the other 25 selective. Where all the functionals agreed it was right for 19 of 38. On 24 further cases it got 11, as does that same guess. This tests the slabs, the energies and that rule together, and says nothing of any one energy's accuracy. The simpler comparisons of rates that are given here weren't tested themselves, and neither they nor the methods' agreement should be read as a forecast of whether or where a film grows. Each surface is one small, ideal patch, which is taken to stay as it is. A rate is that of the most reactive site that was found, however scarce, so a face with few such sites can seem as reactive as one with many. Steps, grain boundaries, dirt, later reactions, the precursor's decomposition in the gas and the growth of nuclei are left out, so a ratio of first steps' rates isn't a film's selectivity. This method's transition states missed our check against measurements: r²SCAN+rVV10 put 18 of 19, mostly of small molecules on silicon and metals, lower against the gas than experiments do, and was off by 0.38 eV on average (76% of their mean size, or 3.7 decades in a rate at 250 °C), and rev-vdW-DF2 by 0.30 eV (59%). A second check judged r²SCAN+rVV10's mean errors by pass marks that we fixed beforehand. Its measurements are mostly of small molecules, and its desorptions mostly of weakly bound ones, near 200 K. The 55 free-energy barriers to desorption from metals were 22% off, mostly too high, which passes, but is no better than guessing one value for all (rev-vdW-DF2 was 30% off, mostly too low, and misses). Without Au and Ag r²SCAN+rVV10's error is 32%, which would miss. The 31 on bare oxides and graphite were 18% off, which passes (rev-vdW-DF2 was 29% off, and misses). The 20 prefactors of desorption were 1.5 decades off, mostly too high, which only just passes, but is no better than guessing one value for all. The 16 free-energy barriers to a first reaction on metals were 26% off, mostly too low, which misses (rev-vdW-DF2 was 26% off, mostly too low, and misses). The 14 free-energy barriers to a layer's decomposition on metals were 51% off, mostly too high, which misses, and is no better than guessing one value for all (rev-vdW-DF2 was 50% off, and misses). The worst was four times too high, in a perfect layer that left its fragments no free site, and 3 more layers gave no value. The 10 chances that a precursor reacts at a collision were 4.2 decades off, too high in 8, which misses, and is no better than guessing one value for all (rev-vdW-DF2 was 4.0 decades off, too high in 8, and misses). About half of those references are our estimates from the dose that saturates a face, whereas the calculation is for its best site. The 12 chances that H₂ or CH₄ reacts at a collision with a metal were 1.6 decades off, too high in 12, which passes (rev-vdW-DF2 was 1.0 decades off, too high in 10, and passes). The 43 full layers' densities were 27% off, which misses. On metals the outcome was right for 42 of 43 molecules that react on heating, and 18 of 27 that leave whole, which misses. Another 5 of its slowest cases hadn't ended. No rate was checked for a precursor of Mo, Ru or Hf, on a native oxide, or for any precursor on a layer. The hydroxylated Si₃N₄ slab isn't in its lowest form. The values here count from the slab as it was prepared, unless they say otherwise.", "definitions": "Energies are electronic ones, in eV, with no zero-point term. A binding energy, a top and a reaction energy count from the surface and the molecule apart, and are negative where they lie lower. A reaction's top is its highest saddle, or what stands in for one, and its products may lie higher still. Its barrier is that top above the whole molecule's bound state, as it's given. No barrier was searched between that state and the gas or a path's start, so the desorption barrier is taken as the binding's size. A reaction's values are those of the site where its path was followed, and its product may lie lower at another. A table of the fastest reaction's rates takes each method's own fastest at each temperature. But on a layer each reaction's way in from the gas was followed too, and gives the top where it's the harder step. A layer's loss counts from the intact layer, with any co-reactant apart. It's that of one of the better-held molecules, so a weaker one may go sooner, and the last ones later. A method that has no value for it is given r²SCAN+rVV10's in the fates. Those and the uptakes are a freshly dosed layer's, before any co-reactant. A star marks what is bound to the surface, and ·H a molecule or ligand that has taken up a hydrogen.", "rates": {"about": "Rates are by transition-state theory, from each named method's energies on r²SCAN+rVV10's structures, with a value for each temperature. The spread is the range of the methods' logarithms. rev-vdW-DF2 and optB88-vdW are close kin, so their agreement shows little. Gases are ideal, with their translation, rigid rotation, symmetry number and spin. Calculated vibrations are r²SCAN+rVV10's harmonic ones, of the whole molecule and of the surface's light atoms that it engages. A small imaginary one counts as real, and any under 50 cm⁻¹ is raised to that. Vibrations from the clean face are r²SCAN+rVV10's harmonic ones for the same sort of state without the inhibitor, so they leave out any entropy that crowding takes. Estimated vibrations come from a rule of ours, which turns a gas's rigid motions into soft vibrations and is fitted to calculated ones, so their prefactors are only typical ones. On 919 calculated states, most of them outside that fit, it misses the free energy's thermal part by 12% on average (about 13-fold in a rate at 280 °C), and by far more with bulky ligands, so it's shifted to match a like calculated state where there is one. Every site is taken to cover 0.2 nm², to match the calculated one, to ignore its neighbours and to trap each molecule that strikes it while it's empty. Desorption follows from that by detailed balance. “At once” marks a constant over kT/h, about 10¹³ s⁻¹, where this theory fails and no spread is given. A reaction's rate is how fast an unreacted site is converted for good, if that were its only reaction. A product can fall back until its by-product leaves, or until a further step uses it up, which is assumed to take a second. Only the time that a site spends unreacted is counted, unless a reaction's note says otherwise, so a rate can exceed that step's. A reaction with no barrier, whose product lies below the bound molecule, is taken straight from the gas, with no wait as that molecule, so its rate is an upper limit. A layer's group that leaves as a molecule counts as lost only once it's in the gas. An H atom that splits off an arriving molecule on a metal is assumed not to return. The rate includes the wait for a molecule, so it can't exceed the collisions, and methods that all reach that limit may still differ on the barrier. Tunnelling, other conformers and a weakly bound molecule's free gliding are left out, so the spread isn't the whole error. These are single steps on an ideal face, and not rates of growth.", "celsius": [250, 400, 550], "pressures_Pa": {"precursor": 10, "inhibitor": 100, "co-reactant": 100}}, "surfaces": {"Mo(110)": {"is": "bare Mo(110)", "work_function_eV": {"r²SCAN+rVV10": 4.74}}, "hydroxylated Si₃N₄": {"is": "β-Si₃N₄(0001) with 6.0 OH and 6.0 NH per nm²", "note": "The crystal's own narrow channels run straight through the slab, to its held back. Its lowest empty level lies at its back.", "slab's_band_edges_from_the_vacuum_eV": {"r²SCAN+rVV10": {"highest_filled": -6.61, "lowest_empty": -1.92}, "HSE06-D3(BJ)": {"highest_filled": -7.25, "lowest_empty": -2.17}}}}, "precursor_on_the_clean_surfaces": {"Mo(110)": {"cell": "1.12 nm², 64 atoms before the gas, 3×3 k-points and 510 eV", "doubts": ["Some of these results are doubtful; see the notes after them."], "whole_molecule": {"held_by": "4 bonds between its Mo and the face's Mo and 8 bonds between its Cl and the face's Mo", "shortest_distances_Å": {"its Mo to the face's Mo": 2.58, "its Cl to the face's Mo": 2.41}, "its_most_stretched_bond": "Mo–Cl, by 16%", "bader_charge_of_the_bound_molecule_e": -1.8, "binding_energy_eV": {"r²SCAN+rVV10": -6.78, "rev-vdW-DF2": -6.31, "optB88-vdW": -6.23, "spread": "0.55 eV (8%)"}, "vibrations": "calculated", "desorption": {"log10_prefactor_per_second_at_400_C": 17.4, "log10_rate_constant_per_second": {"r²SCAN+rVV10": [-46.6, -32.3, -23.3], "rev-vdW-DF2": [-42.0, -28.8, -20.4], "optB88-vdW": [-41.3, -28.2, -19.9], "spread": [5.3, 4.1, 3.4]}}}, "fastest_reaction_by_r²SCAN+rVV10_at_400_C": {"equation": "MoCl₅ → MoCl₄* + Cl*", "doubts": ["Some of these results are doubtful; see the notes after them."], "sort": "scission of its Mo–Cl bond", "bader_charge_of_the_gas's_atoms_at_its_end_e": -2.19, "reaction_energy_eV": {"r²SCAN+rVV10": -7.56, "rev-vdW-DF2": -6.98, "optB88-vdW": -6.85, "spread": "0.71 eV (9%)"}, "vibrations": "calculated", "notes_on_the_results": {"doubts": ["No barrier was found on the path to its product, so its rate is an upper limit."]}}, "notes_on_the_results": {"doubts": ["The search for poses also met a reacted state (MoCl₅ → MoCl₃* + Cl* + Cl*) at about -7.7 eV in r²SCAN+rVV10, below the bound molecule and every product on the surface that is given. No path to it is given, so the molecule may be held more firmly than these values and rates suggest."]}}, "hydroxylated Si₃N₄": {"cell": "1.50 nm², 150 atoms before the gas, 1×1 k-points and 540 eV", "doubts": ["Some of these results are doubtful; see the notes after them."], "whole_molecule": {"held_by": "1 bond between its Mo and the face's O and 5 hydrogen bonds between its Cl and the face's H", "shortest_distances_Å": {"its Mo to the face's O": 1.87, "its Cl to the face's H": 2.06}, "its_most_stretched_bond": "Mo–Cl, by 9%", "bader_charge_of_the_bound_molecule_e": -0.36, "binding_energy_eV": {"r²SCAN+rVV10": -1.74, "rev-vdW-DF2": -1.49, "optB88-vdW": -1.75, "HSE06-D3(BJ)": -1.89, "spread": "0.40 eV (23%)"}, "vibrations": "calculated", "desorption": {"log10_prefactor_per_second_at_400_C": 18.0, "log10_rate_constant_per_second": {"r²SCAN+rVV10": [2.3, 5.9, 8.1], "rev-vdW-DF2": [4.8, 7.8, 9.6], "optB88-vdW": [2.3, 5.8, 8.0], "HSE06-D3(BJ)": [1.0, 4.8, 7.2], "spread": [3.8, 3.0, 2.4]}}}, "fastest_reaction_by_r²SCAN+rVV10_at_400_C": {"equation": "O–H* + MoCl₅ → O–MoCl₄* + HCl", "doubts": ["Its top is the highest structure on the lowest way through all that DFT's search calculated, and may be no true saddle.", "Some of these results are doubtful; see the notes after them."], "sort": "exchange of its Cl with the face's O–H", "lengths_at_its_top_Å": {"O–H, parting": 3.96, "H–Cl, forming": 1.48, "Mo–O, forming": 1.82}, "reaction_energy_with_the_by_product_in_the_gas_eV": {"r²SCAN+rVV10": -0.41, "rev-vdW-DF2": -0.28, "optB88-vdW": -0.49, "HSE06-D3(BJ)": -0.63, "spread": "0.35 eV (85%)"}, "desorption_barrier_of_the_by_product_eV": {"r²SCAN+rVV10": 0.38, "rev-vdW-DF2": 0.35, "optB88-vdW": 0.4, "HSE06-D3(BJ)": 0.4, "spread": "0.05 eV (13%)"}, "vibrations": "calculated", "log10_prefactor_per_second_at_400_C": 13.7, "notes_on_the_results": {"doubts": ["An approximate top stands in for its transition state, so its rate is rough."]}}, "notes_on_the_results": {"doubts": ["2 of the face's protons moved to, or well towards, another atom under the bound molecule. The binding includes that, and no barrier to it was searched for."]}}}, "inhibitor_on_the_clean_surfaces": {"Mo(110)": {"cell": "1.12 nm², 64 atoms before the gas, 3×3 k-points and 540 eV", "whole_molecule": {"held_by": "2 bonds between its O and the face's Mo and 4 bonds between its C and the face's Mo", "shortest_distances_Å": {"its O to the face's Mo": 2.08, "its C to the face's Mo": 2.26}, "its_most_stretched_bond": "C–O, by 18%", "bader_charge_of_the_bound_molecule_e": -1.02, "binding_energy_eV": {"r²SCAN+rVV10": -2.6, "rev-vdW-DF2": -2.31, "optB88-vdW": -2.25, "spread": "0.35 eV (13%)"}, "vibrations": "calculated", "desorption": {"log10_prefactor_per_second_at_400_C": 18.4, "log10_rate_constant_per_second": {"r²SCAN+rVV10": [-6.2, -0.7, 2.7], "rev-vdW-DF2": [-3.4, 1.5, 4.5], "optB88-vdW": [-2.9, 1.9, 4.9], "spread": [3.3, 2.6, 2.2]}}}, "fastest_reaction_by_r²SCAN+rVV10_at_400_C": {"equation": "butanal → C₄H₇O* + H*, by C–H scission", "doubts": ["Some of these results are doubtful; see the notes after them."], "sort": "scission of one of its C–H bonds", "lengths_at_its_top_Å": {"C–H, parting": 1.58}, "bader_charge_of_the_gas's_atoms_at_its_end_e": -1.55, "reaction_energy_eV": {"r²SCAN+rVV10": -2.87, "rev-vdW-DF2": -2.55, "optB88-vdW": -2.48, "spread": "0.39 eV (14%)"}, "vibrations": "calculated", "log10_prefactor_per_second_at_400_C": 13.2, "notes_on_the_results": {"doubts": ["By r²SCAN+rVV10 at 400 °C its H could return within a second, so its rate holds only if that H is carried off."]}}}, "hydroxylated Si₃N₄": {"cell": "1.50 nm², 150 atoms before the gas, 1×1 k-points and 540 eV", "whole_molecule": {"held_by": "2 hydrogen bonds between its O and the face's H", "shortest_distances_Å": {"its O to the face's H": 1.79}, "bader_charge_of_the_bound_molecule_e": 0.05, "binding_energy_eV": {"r²SCAN+rVV10": -0.78, "rev-vdW-DF2": -0.69, "optB88-vdW": -0.84, "HSE06-D3(BJ)": -0.75, "ωB97M-V": -0.79, "spread": "0.15 eV (19%)"}, "vibrations": "calculated", "desorption": {"log10_prefactor_per_second_at_400_C": 16.5, "log10_rate_constant_per_second": {"r²SCAN+rVV10": [10.3, 11.7, 12.6], "rev-vdW-DF2": [11.2, 12.4, 13.1], "optB88-vdW": [9.8, 11.3, 12.2], "HSE06-D3(BJ)": [10.7, 12.0, 12.8], "ωB97M-V": [10.2, 11.6, 12.5], "spread": [1.4, 1.1, 0.9]}}}, "fastest_reaction_by_r²SCAN+rVV10_at_400_C": {"equation": "O–H* + butanal → O–(butanal·H)*", "doubts": ["Some of these results are doubtful; see the notes after them."], "sort": "addition of the face's O–H across its C=O bond", "lengths_at_its_top_Å": {"O–H, parting": 1.86, "H–O, forming": 2.07, "C–O, forming": 1.55}, "bader_charge_of_the_gas's_atoms_at_its_end_e": 0.0, "reaction_energy_eV": {"r²SCAN+rVV10": -0.89, "rev-vdW-DF2": -0.76, "optB88-vdW": -0.87, "HSE06-D3(BJ)": -0.92, "ωB97M-V": -0.93, "spread": "0.17 eV (19%)"}, "vibrations": "calculated and estimated", "log10_prefactor_per_second_at_400_C": 11.2, "notes_on_the_results": {"doubts": ["By r²SCAN+rVV10 at 400 °C its product mostly falls back, so its rate rests on the assumed further step, and would be higher if that is quicker.", "Its top has no imaginary vibration among the atoms that were moved, so it's very flat, or needs more of the face to move."]}}, "other_reactions": [{"equation": "N–H* + butanal → N–(butanal·H)*", "doubts": ["Some of these results are doubtful; see the notes after them."], "r²SCAN+rVV10": {"reaction_energy_eV": 0.79}, "notes_on_the_results": {"doubts": ["At 400 °C its product mostly falls back.", "Another proposed path, which might be lower, came to nothing in DFT.", "Its reaction energy is that of a lower form of the product, to which no way was calculated."]}}]}}, "inhibitor_layers": {"Mo(110)": {"form": "a layer of C₄H₇O from butanal, held by O–Mo and C–Mo bonds (butanal → C₄H₇O* + ½ H₂)", "molecules_in_the_cell": 9, "molecules_per_nm2": 5.9, "height_Å": 5.9, "bonds_to_the_face": {"C–Mo": {"for_each_molecule": 2.0, "mean_Å": 2.39}, "O–Mo": {"for_each_molecule": 2.4, "mean_Å": 2.19}}, "share_of_the_face_hidden_from_above": 1.0, "widest_opening_from_above_Å": 0.3, "widest_opening_with_one_missing_Å": 0.4, "energy_of_adding_the_first_eV": {"r²SCAN+rVV10": -2.38, "rev-vdW-DF2": -2.19, "optB88-vdW": -2.13, "spread": "0.25 eV (11%)"}, "loss_by_H₂": {"equation": "C₄H₇O* + H₂ → butanal + H*", "doubts": ["Some of these results are doubtful; see the notes after them."], "reaction_energy_with_the_by_product_in_the_gas_eV": {"r²SCAN+rVV10": 0.95, "rev-vdW-DF2": 0.86, "optB88-vdW": 1.01, "spread": "0.15 eV (16%)"}, "vibrations": "calculated", "log10_rate_per_molecule_per_second": {"r²SCAN+rVV10": [-3.7, -1.8, -0.6], "rev-vdW-DF2": [-4.6, -2.5, -1.1], "optB88-vdW": [-3.6, -1.7, -0.5], "spread": [1.0, 0.8, 0.6]}, "notes_on_the_results": {"doubts": ["Its saddle is very loose, or another motion's.", "This is of H₂'s binding. No bound state of the whole molecule was found.", "The layer is crowded, in that its weakest molecule gains 1.8 eV less than a lone one in r²SCAN+rVV10. Any one molecule's loss can relieve that, so a fast loss may only thin the layer."]}}}, "hydroxylated Si₃N₄": {"form": "a layer of C₄H₉O from butanal, held by C–O bonds, in place of some of the face's H (butanal + H* → C₄H₉O*)", "molecules_in_the_cell": 9, "molecules_per_nm2": 6.0, "height_Å": 5.5, "bonds_to_the_face": {"C–O": {"for_each_molecule": 1.0, "mean_Å": 1.44}}, "hydrogen_bonds": {"the face's N–H to its O": {"for_each_molecule": 0.6, "mean_Å": 2.06}, "its O–H to the face's O": {"for_each_molecule": 0.7, "mean_Å": 1.79}, "its O–H to the face's N": {"for_each_molecule": 0.2, "mean_Å": 2.09}}, "share_of_the_face_hidden_from_above": 1.0, "widest_opening_from_above_Å": 0.3, "widest_opening_with_one_missing_Å": 2.1, "face's_protons_left_in_the_cell": {"N–H": 9}, "energy_of_adding_the_first_eV": {"r²SCAN+rVV10": -0.89, "rev-vdW-DF2": -0.76, "optB88-vdW": -0.87, "HSE06-D3(BJ)": -0.92, "ωB97M-V": -0.93, "spread": "0.17 eV (19%)"}, "notes_on_the_results": {"doubts": ["By r²SCAN+rVV10 this form wouldn't be taken up in 100 s at 100 Pa and then stay for a second, between 100 and 300 °C, so the layer may not form."]}}}, "precursor_on_a_full_layer": {"hydroxylated Si₃N₄": "It wasn't calculated, since this layer isn't shown to stay at any of these temperatures, by any of the methods."}, "precursor_on_a_layer_with_one_molecule_missing": {"Mo(110)": {"cell": "1.54 nm², with 184 atoms in the slab and its layer, 2×2 k-points and a cutoff of 540 eV", "doubts": ["Some of these results are doubtful; see the notes after them."], "whole_molecule": {"held_by": "the charge that it has traded with the surface, with no bond or hydrogen bond, going by distances", "shortest_distances_Å": {"its Cl to an inhibitor's H": 2.66}, "height_of_its_Mo_above_the_undisturbed_layer's_highest_heavy_atom_Å": 1.1, "bader_charge_of_the_bound_molecule_e": -0.81, "binding_energy_eV": {"r²SCAN+rVV10": -1.83, "rev-vdW-DF2": -1.4, "optB88-vdW": -1.67, "spread": "0.43 eV (23%)"}, "vibrations": "estimated", "desorption": {"log10_prefactor_per_second_at_400_C": 16.8, "log10_rate_constant_per_second": {"r²SCAN+rVV10": [0.6, 4.2, 6.5], "rev-vdW-DF2": [4.7, 7.5, 9.1], "optB88-vdW": [2.2, 5.5, 7.5], "spread": [4.1, 3.3, 2.6]}}}, "fastest_reaction_by_r²SCAN+rVV10_at_400_C": {"doubts": ["Some of these results are doubtful; see the notes after them."], "sort": "scission of its Mo–Cl bond", "reaction_energy_eV": {"r²SCAN+rVV10": -2.86, "rev-vdW-DF2": -2.04, "optB88-vdW": -2.21, "spread": "0.82 eV (29%)"}, "vibrations": "from the clean face and estimated", "log10_prefactor_per_second_at_400_C": 12.4, "notes_on_the_results": {"doubts": ["A constrained structure stands in for its transition state, so its rate is rough.", "Its top is a structure with the whole precursor held where its way in between the inhibitors was hardest in the learned potential. That top, and so the barrier, are those of getting in between the inhibitors, and not of the change in bonds.", "The search moved inhibitors by up to 1.9 Å across the face, and the energies include that. No barrier to those moves was calculated, so the layer may block more than this shows.", "Other bonds changed too, or an inhibitor was pushed up, and the energies include that."]}}, "notes_on_the_results": {"doubts": ["The bound precursor is partly or wholly an ion, with no bond to the face or the layer. Such ions repel, so this binding holds only for about one to a cell, and doesn't show that they would fill the sites. No hybrid checked that transfer of charge, which semilocal functionals tend to overstate."]}}, "hydroxylated Si₃N₄": "It wasn't calculated, since this layer isn't shown to stay at any of these temperatures, by any of the methods."}, "comparison": {"about": "These are calculated steps on ideal slabs, and no forecast of whether or where a film grows, even where the methods agree. A rule that we built on such steps called 22 of 50 published cases of selective deposition rightly (44%), where always saying “no selectivity” gets 25. What follows comes from the same states as the rates above. The precursor's uptake is how often an empty site gains it for at least a second. Where the bound molecule stays that long, every collision is assumed to count, less any that a calculated saddle before that state turns back. Otherwise it's the collisions times the chance of its likeliest reaction that leaves its central atom there. It has a range where a product can fall back or carry that atom off, or where the whole molecule, if it ignored its neighbours, would fill most sites but leaves within a second, as the further step that uses that state up takes a second or no time. Where r²SCAN+rVV10 has a by-product leave within that second, its calculated exit is the further step, and gives no range. By our own criterion the inhibitor stays where a lone molecule takes the layer's form within 100 s at 100 Pa, and then can't return to the gas within a second. A form that loses an H to a metal, or an acidic one to a bare metallic nitride's N or a metal's adsorbed O (whose hop to the metal is assumed), stays instead unless it's over 0.2 eV uphill in free energy, with that H adsorbed or gone as H₂ at 0.1 Pa, and always where we lack the H's energy. The layer is then taken to be complete, unless heat removes one of its molecules, or takes one over the top of a scission on a metal (other than a β hydrogen's), within a second, which may only thin it, and the precursor then has no rate. Nor has it where a form that wouldn't last crosses such a top, or loses one of two fragments other than H, sooner than it returns to the gas. Otherwise, where no form stays the surface is taken to be clean, though a few molecules may still break there, and where only another form does, whose layer wasn't calculated, the precursor has no rate. A layer is full by our own cut-off on what a further molecule gains, and a missing molecule's site is as it was before the inhibitor came. Further bonds, cross-links and reactions of a molecule's leftover ligands are left out, and only a few sorts of loss were searched. A form that has given off a by-product is assumed not to return, though on a hydroxylated oxide it might, by taking a neighbouring OH's proton.", "the_inhibitor's_fate": {"Mo(110)": {"note": "These leave out its decomposition, which has no calculated rate.", "r²SCAN+rVV10": ["stays unless it decomposes", "stays but may not fill its layer", "stays but may not fill its layer"], "rev-vdW-DF2": ["stays but may not fill its layer", "stays but may not fill its layer", "stays but may not fill its layer"], "optB88-vdW": ["stays but may not fill its layer", "stays but may not fill its layer", "stays but may not fill its layer"]}, "hydroxylated Si₃N₄": {"r²SCAN+rVV10": ["doesn't stay", "doesn't stay", "doesn't stay"], "rev-vdW-DF2": ["doesn't stay", "doesn't stay", "doesn't stay"], "optB88-vdW": ["doesn't stay", "doesn't stay", "doesn't stay"], "HSE06-D3(BJ)": ["doesn't stay", "doesn't stay", "doesn't stay"], "ωB97M-V": ["doesn't stay", "doesn't stay", "doesn't stay"]}}, "log10_of_the_precursor's_uptake_on_Mo(110)_over_that_on_hydroxylated Si₃N₄": {"without the inhibitor": {"r²SCAN+rVV10": [0.6, 1.4, 1.9], "rev-vdW-DF2": [1.7, 2.3, 2.7], "optB88-vdW": [0.2, 0.9, 1.5], "spread": [1.5, 1.4, 1.2]}}, "at_400_C": {"the inhibitor": "By r²SCAN+rVV10, on Mo(110) the inhibitor stays but may not fill its layer, and on hydroxylated Si₃N₄ it doesn't stay. On Mo(110) H₂ removes a better-held molecule of the layer in very roughly 10^2 s (C₄H₇O* + H₂ → butanal + H*, +0.9 eV), which may only thin it, as it's crowded. What that leaves can differ from the calculated gap. On Mo(110) the full layer's free energy is about 0.4 eV a cell above that of 6 of its 9 molecules, with its by-product at 0.1 Pa, so it may not fill. On Mo(110) no rate is given for the layer's loss by heat. The film's own surface is like Mo(110), so in this model further doses of the inhibitor would fare on the film as they do there.", "without the inhibitor": "By r²SCAN+rVV10, on Mo(110) the precursor binds by 6.8 eV and stays, and is assumed to be taken up at every collision, which is an upper limit, as any barrier on its way in is left out. On hydroxylated Si₃N₄ the precursor is taken up by reacting (O–H* + MoCl₅ → O–MoCl₄* + HCl), at very roughly 10^3 s⁻¹. On hydroxylated Si₃N₄ the top is approximate, so the rate is rough. Its calculated uptake is at least tenfold faster on Mo(110) by r²SCAN+rVV10 and rev-vdW-DF2, but within tenfold on the two by optB88-vdW. It's over 1 s⁻¹ on both by all 3 methods."}}, "run_times": {"about": "Measured hours of all the calculations that this pair draws on, most of which other records share. A card is a GPU.", "programs": ["dft", "dft", "PET-MAD-S 1.6.0", "simple-dftd3 1.7"], "r²SCAN+rVV10": {"core_hours": 1665.28, "card_hours": 0.29}, "rev-vdW-DF2": {"core_hours": 233.15}, "optB88-vdW": {"core_hours": 186.3}, "HSE06-D3(BJ)": {"core_hours": 15.12, "card_hours": 0.1}, "ωB97M-V": {"core_hours": 42.25, "card_hours": 0.15}, "searches, and other runs": {"core_hours": 649.1, "card_hours": 0.34}}}